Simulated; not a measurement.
{"formula": "BaSi2O5", "space_group": "C2/c", "property": "Bader charges", "method": {"name": "r²SCAN, with Bader's analysis of the density", "program": "our DFT code", "known_error": "In our tests on over 100 crystals, our DFT code's and VASP's mean charges of an element differed by 0.01 e in the median, and by about 0.3 e at most, in perchlorates, where our DFT code's match a calculation with all the electrons."}, "notes": ["Sites are numbered by element in the order of the structure's list, and are given only where an element's atoms differ by 0.05 e or more.", "A Bader charge is not an oxidation state: in a salt it's usually smaller, and in an alloy it also counts how the atoms share the space.", "Our own script averages the atoms' charges, and gives any maximum of the density on a bond between two like atoms of a non-metal or metalloid to those atoms.", "The remaining notes are on the crystal's structure and ground state.", "The gap in r²SCAN is typically 20 to 30% too narrow, by our tests."], "structure": {"cell": {"a": 23.229, "b": 4.658, "c": 13.657, "beta": 97.53}, "sites": [["Ba", "4a", 0, 0, 0], ["Ba", "8f", 0.1638, 0.4522, 0.4363], ["Si", "8f", 0.0664, 0.1068, 0.7711], ["Si", "8f", 0.1022, 0.4118, 0.1505], ["Si", "8f", 0.2371, 0.3756, 0.1795], ["O", "4e", 0, 0.7699, 0.25], ["O", "8f", 0.0704, 0.4665, 0.5499], ["O", "8f", 0.0694, 0.1216, 0.1807], ["O", "8f", 0.0864, 0.0065, 0.379], ["O", "8f", 0.1077, 0.3791, 0.7477], ["O", "8f", 0.1687, 0.3228, 0.1354], ["O", "8f", 0.2296, 0.0076, 0.906], ["O", "8f", 0.237, 0.436, 0.7808]], "relaxed_in": "r²SCAN", "starting_structure": "a measured one from the Crystallography Open Database"}, "values": {"mean_charges_e": {"Ba": 1.69, "Si": 3.33, "O": -1.67}, "charges_of_unlike_sites_e": {"O1": -1.7, "O2": -1.62, "O3": -1.7, "O4": -1.63, "O5": -1.69, "O6": -1.7, "O7": -1.63, "O8": -1.7}, "mean_basin_volumes_Å3": {"Ba": 25.5, "Si": 2.8, "O": 17.9}}, "ground_state": {"method": "r²SCAN", "program": "our DFT code", "energy_above_hull_meV_per_atom": 0, "magnetic_order": "none"}, "run_times": {"this_property": ["Our DFT code, r²SCAN single point with Bader charges (48 atoms, 60 k-points): 28 s on 16 vCPUs (Intel Xeon)."]}}